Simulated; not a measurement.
{"material": "amorphous Nd₀.₇P₀.₃O₁.₈ on GaN", "family": "amorphous insulators on GaN and silicon carbide", "design": {"channel": "GaN", "host": "Nd", "guest": "P", "share": 0.3, "nitrogen": 0}, "what": "one cell of amorphous Nd₀.₇P₀.₃O₁.₈", "formula": "Nd25O65P11", "method": "Quenched from the melt with the learned potential PET-MAD, which also gave the vibrations, and relaxed with its cell in r²SCAN (our DFT code). The gap with vibrations is from one snapshot, so its difference from the gap at rest is noisy. A gap is at Γ. It passes over one filled level for every 20 anions, and up to as many empty ones that are spread over fewer than ten atoms. The optical permittivity is from r²SCAN in VASP.", "check_against_measurements": {"summary": "Barriers for holes were compared with 18 photoemission values from three groups, mostly of simple oxides on GaN. A change of insulator within one group's values was 0.63 eV off, against 1.03 eV for predicting no change, but among the metal oxides alone it was hardly better than predicting no change. Barriers for electrons failed the same check (1.6 eV off, no better than no change), and oxynitrides, the interface's own dipole and the other properties are unchecked.", "properties": {"barrier for holes": {"bar": "missed, with an error in a change of 0.63 eV, where 0.5 was allowed and predicting no change gives 1.03", "least_change_taken_as_resolved": "0.65 eV"}}, "failed": {"barrier for electrons": "an error in a change of 1.63 eV, against a bar of 0.50 and 1.60 for predicting no change"}}, "known_limit": "Against 12 measured cases on GaN and SiC, ten of this method's conduction edges were within about 0.8 eV, as often high as low. MgO's was about 3 eV too low, and that of an oxide of Al and Ti 1.5 eV too high. So a change in the barrier for electrons between insulators was no better than predicting none. Where our DFT code holds a lanthanide's 4f shell in the core, it uses pslibrary's PAW files with an added f projector. That projector was set by agreement with VASP, so a repeat in VASP isn't wholly independent.", "caveats": ["The learned potential treated Nd as La. DFT has Nd with its 4f shell in the core, so the edges leave out any 4f levels.", "By our own rule, a cell is partly crystallised if its cations' strongest Bragg peak is over half a perfect crystal's. Glassy ones have 0.15 to 0.4 of it, and some lie between.", "The hybrid's gaps of these glasses can miss those of real films by about 2 eV either way. Silica's is 9.9 eV against a measured 8.9 (Afanas'ev and Stesmans, 2000), and MgO's barriers on GaN are 2.3 eV for holes and 0.1 for electrons, against a measured 1.2 and 2.8 (Supardan and colleagues, 2019)."], "quench_ps": 13.8, "partly_crystallised": false, "density_g_cm3": 5.472, "optical_permittivity_zz": 3.366, "gap_ev": {"r2scan": 4.568, "hse06": 5.605, "dielectric_dependent_pbe0": 6.775, "dielectric_dependent_pbe0_with_vibrations": 6.579}, "cations": {"Nd": {"anions_around": 7.12, "median_bond_angstrom": 2.459}, "P": {"anions_around": 4.0, "median_bond_angstrom": 1.542}}, "largest_force_left_ev_angstrom": 0.044, "structure_from_learned_potential": {"lattice_angstrom": [[11.702, 0.0, 0.0], [0.0, 11.702, 0.0], [0.0, 0.0, 11.702]], "sites_fractional": [["O", 0.654, 0.5612, 0.75], ["Nd", 0.4861, 0.202, 0.1922], ["Nd", 0.7627, 0.4084, 0.0905], ["Nd", 0.9842, 0.6193, 0.5775], ["O", 0.5575, 0.3854, 0.8175], ["O", 0.2999, 0.2157, 0.1937], ["O", 0.3965, 0.4155, 0.4173], ["Nd", 0.7989, 0.7211, 0.1618], ["Nd", 0.1616, 0.3415, 0.1266], ["P", 0.4617, 0.7986, 0.587], ["O", 0.1158, 0.2914, 0.3109], ["O", 0.127, 0.8751, 0.0445], ["Nd", 0.3955, 0.8083, 0.8392], ["P", 0.9054, 0.5405, 0.8903], ["O", 0.2113, 0.5533, 0.5602], ["O", 0.4595, 0.5776, 0.8511], ["O", 0.0679, 0.1394, 0.4988], ["O", 0.0135, 0.9938, 0.6486], ["Nd", 0.3457, 0.3783, 0.873], ["O", 0.7292, 0.2451, 0.4827], ["Nd", 0.8336, 0.0393, 0.7669], ["Nd", 0.6147, 0.5812, 0.3783], ["O", 0.2777, 0.8192, 0.1835], ["O", 0.3495, 0.7567, 0.641], ["O", 0.9729, 0.0961, 0.1156], ["P", 0.4512, 0.3716, 0.5271], ["O", 0.8987, 0.6263, 0.7909], ["P", 0.2533, 0.8412, 0.0573], ["O", 0.6662, 0.5565, 0.1832], ["Nd", 0.7833, 0.0477, 0.2], ["O", 0.3985, 0.1813, 0.8801], ["O", 0.9317, 0.424, 0.6163], ["P", 0.029, 0.5545, 0.2527], ["O", 0.4508, 0.2425, 0.5361], ["O", 0.4431, 0.9228, 0.5424], ["O", 0.4464, 0.6347, 0.2734], ["O", 0.9411, 0.1924, 0.6625], ["Nd", 0.052, 0.777, 0.8634], ["O", 0.0046, 0.1169, 0.8992], ["O", 0.0322, 0.5126, 0.9085], ["O", 0.4536, 0.0821, 0.3474], ["O", 0.1525, 0.5388, 0.2074], ["Nd", 0.2799, 0.5882, 0.3665], ["O", 0.5648, 0.4293, 0.5507], ["O", 0.8406, 0.4279, 0.8601], ["O", 0.093, 0.7345, 0.688], ["Nd", 0.4009, 0.8893, 0.3338], ["O", 0.7199, 0.7349, 0.3337], ["O", 0.5012, 0.727, 0.4865], ["Nd", 0.7404, 0.3741, 0.6603], ["O", 0.6058, 0.325, 0.3183], ["O", 0.5335, 0.807, 0.0228], ["P", 0.0464, 0.1187, 0.6259], ["O", 0.7266, 0.8873, 0.066], ["O", 0.2554, 0.7689, 0.4091], ["O", 0.9531, 0.2867, 0.0181], ["O", 0.6282, 0.5258, 0.9633], ["O", 0.2307, 0.905, 0.7955], ["O", 0.7022, 0.0155, 0.3749], ["Nd", 0.2606, 0.179, 0.3939], ["O", 0.8076, 0.2579, 0.2826], ["O", 0.1822, 0.3423, 0.5377], ["O", 0.8049, 0.6987, 0.5739], ["O", 0.7348, 0.9474, 0.6232], ["O", 0.8541, 0.593, 0.9987], ["Nd", 0.0877, 0.8677, 0.2841], ["Nd", 0.225, 0.082, 0.8941], ["Nd", 0.9811, 0.3283, 0.4336], ["P", 0.9365, 0.1563, 0.0064], ["O", 0.1908, 0.4327, 0.7358], ["Nd", 0.6009, 0.0815, 0.5224], ["P", 0.7248, 0.3139, 0.3696], ["O", 0.5665, 0.0216, 0.0844], ["Nd", 0.8198, 0.8619, 0.4532], ["O", 0.8828, 0.8617, 0.8342], ["Nd", 0.4706, 0.5951, 0.0877], ["O", 0.1829, 0.2811, 0.93], ["O", 0.5441, 0.8019, 0.6892], ["Nd", 0.5922, 0.1755, 0.8963], ["O", 0.6202, 0.2784, 0.0599], ["O", 0.0364, 0.5372, 0.3844], ["Nd", 0.1805, 0.8674, 0.5764], ["O", 0.7742, 0.432, 0.4028], ["O", 0.9498, 0.4651, 0.2014], ["O", 0.3662, 0.4158, 0.6292], ["O", 0.3533, 0.4379, 0.0577], ["O", 0.9922, 0.6775, 0.2257], ["O", 0.2789, 0.7299, 0.9888], ["P", 0.608, 0.9155, 0.0155], ["O", 0.8894, 0.8983, 0.2551], ["O", 0.1479, 0.1544, 0.702], ["O", 0.6916, 0.1903, 0.724], ["Nd", 0.0304, 0.3249, 0.808], ["P", 0.2298, 0.4366, 0.6115], ["Nd", 0.7373, 0.7578, 0.7417], ["O", 0.8088, 0.1292, 0.9794], ["O", 0.2234, 0.9887, 0.3748], ["O", 0.33, 0.9369, 0.0091], ["O", 0.0184, 0.8106, 0.4605], ["O", 0.6165, 0.9515, 0.8881], ["P", 0.5765, 0.5146, 0.8437]]}, "structure_after_r2scan": {"lattice_angstrom": [[11.66, 0.088, -0.436], [0.088, 11.3, 0.187], [-0.436, 0.187, 11.506]], "sites_fractional": [["O", 0.6404, 0.5727, 0.7501], ["Nd", 0.4637, 0.224, 0.1653], ["Nd", 0.7689, 0.4125, 0.0846], ["Nd", 0.9895, 0.621, 0.5736], ["O", 0.5456, 0.3872, 0.8186], ["O", 0.2669, 0.1942, 0.1643], ["O", 0.3719, 0.3888, 0.4075], ["Nd", 0.7828, 0.7377, 0.14], ["Nd", 0.1166, 0.3307, 0.133], ["P", 0.4819, 0.8188, 0.6005], ["O", 0.0865, 0.2556, 0.3152], ["O", 0.1139, 0.8259, 0.0378], ["Nd", 0.3983, 0.8133, 0.8497], ["P", 0.9058, 0.5506, 0.8837], ["O", 0.2014, 0.5489, 0.5379], ["O", 0.4514, 0.5843, 0.8554], ["O", 0.1771, 0.0795, 0.5534], ["O", 0.0501, 0.986, 0.6887], ["Nd", 0.3418, 0.389, 0.8945], ["O", 0.7597, 0.2348, 0.4914], ["Nd", 0.848, 0.0595, 0.7222], ["Nd", 0.6375, 0.6085, 0.3933], ["O", 0.2417, 0.7497, 0.203], ["O", 0.3671, 0.7813, 0.6482], ["O", 0.9721, 0.0745, 0.1028], ["P", 0.4427, 0.3638, 0.5233], ["O", 0.9041, 0.6397, 0.7784], ["P", 0.2412, 0.7979, 0.0763], ["O", 0.6812, 0.5572, 0.1883], ["Nd", 0.7667, 0.0742, 0.1774], ["O", 0.4107, 0.2014, 0.9447], ["O", 0.9329, 0.4245, 0.6244], ["P", 0.0123, 0.5473, 0.2552], ["O", 0.4565, 0.2323, 0.5508], ["O", 0.4629, 0.9276, 0.5156], ["O", 0.4634, 0.6342, 0.2875], ["O", 0.9979, 0.186, 0.6245], ["Nd", 0.0544, 0.825, 0.8321], ["O", 0.0107, 0.1177, 0.8905], ["O", 0.03, 0.5085, 0.9153], ["O", 0.4395, 0.0955, 0.334], ["O", 0.1385, 0.5214, 0.2284], ["Nd", 0.2922, 0.5921, 0.3547], ["O", 0.5521, 0.4345, 0.537], ["O", 0.8373, 0.4367, 0.8489], ["O", 0.1082, 0.7376, 0.6776], ["Nd", 0.3868, 0.8978, 0.3025], ["O", 0.6975, 0.7688, 0.3046], ["O", 0.5509, 0.7241, 0.5441], ["Nd", 0.7355, 0.396, 0.6546], ["O", 0.601, 0.2875, 0.3335], ["O", 0.5301, 0.7962, 0.0449], ["P", 0.1069, 0.1046, 0.6568], ["O", 0.7044, 0.9171, 0.0451], ["O", 0.2981, 0.7672, 0.4238], ["O", 0.9394, 0.2766, 0.0146], ["O", 0.6296, 0.5248, 0.9656], ["O", 0.2412, 0.9225, 0.8448], ["O", 0.7102, 0.0349, 0.3496], ["Nd", 0.2584, 0.1711, 0.3831], ["O", 0.8084, 0.2741, 0.2826], ["O", 0.1736, 0.3293, 0.5377], ["O", 0.801, 0.6891, 0.5374], ["O", 0.7417, 0.9536, 0.5902], ["O", 0.8505, 0.6062, 0.9861], ["Nd", 0.0654, 0.8739, 0.249], ["Nd", 0.2432, 0.0952, 0.9565], ["Nd", 0.9727, 0.3201, 0.4494], ["P", 0.9323, 0.1419, 0.9899], ["O", 0.1911, 0.4361, 0.7294], ["Nd", 0.5936, 0.0902, 0.4822], ["P", 0.7253, 0.3076, 0.3759], ["O", 0.5392, 0.0058, 0.1347], ["Nd", 0.8196, 0.8704, 0.4228], ["O", 0.8644, 0.8806, 0.8078], ["Nd", 0.4917, 0.5921, 0.1018], ["O", 0.18, 0.3006, 0.947], ["O", 0.5512, 0.8544, 0.7152], ["Nd", 0.6013, 0.1827, 0.8875], ["O", 0.6507, 0.2439, 0.0693], ["O", 0.0007, 0.5248, 0.3865], ["Nd", 0.1902, 0.8627, 0.5455], ["O", 0.7567, 0.4335, 0.4157], ["O", 0.9428, 0.4552, 0.1875], ["O", 0.3625, 0.4126, 0.623], ["O", 0.4008, 0.418, 0.0842], ["O", 0.9747, 0.6741, 0.2192], ["O", 0.2992, 0.7084, 0.001], ["P", 0.5723, 0.9252, 0.0376], ["O", 0.8744, 0.9023, 0.23], ["O", 0.1774, 0.1645, 0.7539], ["O", 0.7091, 0.2123, 0.7272], ["Nd", 0.0333, 0.3299, 0.8038], ["P", 0.2253, 0.4319, 0.6037], ["Nd", 0.7361, 0.7664, 0.7024], ["O", 0.8089, 0.1132, 0.9441], ["O", 0.2118, 0.9792, 0.3413], ["O", 0.3078, 0.9156, 0.0862], ["O", 0.0216, 0.8131, 0.4373], ["O", 0.5254, 0.9776, 0.9175], ["P", 0.5685, 0.5197, 0.8433]]}, "run_times": ["r²SCAN and HSE06 on the channel's crystal in our DFT code (4 atoms): 11 s on 16 vCPUs (Intel Xeon).", "melt, quench and vibrations of the glass with PET-MAD, 6 runs (101 atoms): 1,680 to 4,231 s each on 4 vCPUs (AMD EPYC).", "r²SCAN relaxation of the glass in our DFT code, 6 runs (101 atoms): 338 to 724 s each on 16 vCPUs (Intel Xeon).", "levels of the glass in our DFT code, once with HSE06 and twice with dielectric-dependent PBE0, 6 runs (101 atoms): 313 to 523 s each on 16 vCPUs (Intel Xeon).", "melt and quench of the insulator on the channel with PET-MAD, 10 runs (278 atoms): 534 to 1,595 s each on 16 vCPUs (AMD EPYC, Intel Xeon).", "r²SCAN relaxation of the stack in our DFT code, 10 runs (368 atoms): 575 to 1,674 s each on 16 vCPUs (Intel Xeon)."]}